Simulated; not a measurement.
{"formula": "LiAgCl2", "space_group": "P-4m2", "property": "band gap", "method": {"name": "HSE06, without phonons or spin–orbit coupling, but for the values that name the coupling", "program": "dft"}, "structure": {"cell": {"a": 3.989, "c": 5.882}, "sites": [["Li", "1a", 0, 0, 0], ["Ag", "1c", 0.5, 0.5, 0.5], ["Cl", "2g", 0, 0.5, 0.2192]], "relaxed_in": "r²SCAN", "starting_structure": "a calculated one from the Alexandria database"}, "values": {"band_gap_eV": 4.07, "gap_type": "direct", "valence_top_at": "Γ", "conduction_bottom_at": "Γ", "least_direct_gap_eV": 4.07, "band_gap_with_spin_orbit_eV": 4.0}, "ground_state": {"method": "r²SCAN", "program": "dft", "energy_above_hull_meV_per_atom": 29, "band_gap_eV": 3.04, "magnetic_order": "none"}, "notes_on_the_results": {"notes": ["The gap with spin–orbit coupling is HSE06's, less the 0.07 eV that the coupling takes from the gap in r²SCAN on this structure."], "on_the_method": {"known_error": "In our tests on ten ionic halides to which it gave 4 to 6 eV, HSE06 was 1.1 to 2.6 eV narrower than the measured band gap."}}, "run_times": {"this_property": ["HSE06 single point with band energies (4 atoms, 64 k-points, bands at 1 k-point): 8 s on 16 vCPUs (Intel Xeon).", "r²SCAN+SOC single point with band energies (4 atoms, 96 k-points, with a search for the band edges over many further k-points): 13 s on 16 vCPUs (Intel Xeon).", "Together these used 5.6 vCPU-minutes.", "Of these, the runs added for a study of the band edges with spin–orbit coupling (methods run: r²SCAN+SOC) used 3.5 vCPU-minutes.", "A calculation may also rest on runs that weren't added for it."]}}